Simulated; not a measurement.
{"material": "amorphous Zr₀.₆Ge₀.₄O₂ on 3C-SiC", "family": "amorphous insulators on silicon, germanium and other cubic channels", "design": {"channel": "3C-SiC", "host": "Zr", "guest": "Ge", "share": 0.4, "nitrogen": 0}, "what": "one cell of amorphous Zr₀.₆Ge₀.₄O₂", "formula": "Zr21Ge14O70", "method": "Quenched from the melt with the learned potential PET-MAD, which also gave the vibrations, and relaxed with its cell in r²SCAN (our DFT code). The gap with vibrations is from one snapshot, so its difference from the gap at rest is noisy. A gap is at Γ. It passes over one filled level for every 20 anions, and up to as many empty ones that are spread over fewer than ten atoms. The optical permittivity is from r²SCAN in VASP.", "check_against_measurements": {"summary": "This method failed its check, against internal photoemission from one group on 12 channels and photoemission from seven groups on silicon. Between channels, a change in the insulator's conduction edge over the channel's valence edge was 0.68 eV off (root mean square), where 0.5 was allowed and predicting no change gives 0.70. A change of insulator was 0.69 eV off for electrons, against 0.64, and 0.87 for holes, against 0.92. Without silica, both were about twice as far off as predicting no change. Against internal photoemission, the conduction edges of insulators other than silica lay 0.5 eV too low on silicon, on average, and 0.5 eV too high on germanium. Barriers for holes were 0.7 eV too high on average, and Al₂O₃'s and HfO₂'s on silicon 0.9 to 2.3 eV too high. Nine of the alloy channels weren't compared, SiGe among them. The channel's gap, which the barrier for electrons subtracts, is unchecked, as are the density, the permittivity and the bonds.", "properties": {}}, "caveats": ["By our own rule, a cell is partly crystallised if its cations' strongest Bragg peak is over half a perfect crystal's. Glassy ones have 0.15 to 0.4 of it, and some lie between.", "The hybrid's gaps of these glasses can miss those of real films by about 2 eV either way. Silica's is 9.9 eV against a measured 8.9 (Afanas'ev and Stesmans, 2000)."], "quench_ps": 14.7, "partly_crystallised": false, "density_g_cm3": 4.42, "optical_permittivity_zz": 3.598, "gap_ev": {"r2scan": 4.25, "hse06": 5.377, "dielectric_dependent_pbe0": 6.418, "dielectric_dependent_pbe0_with_vibrations": 6.104}, "cations": {"Ge": {"anions_around": 4.071, "median_bond_angstrom": 1.763}, "Zr": {"anions_around": 6.19, "median_bond_angstrom": 2.123}}, "largest_force_left_ev_angstrom": 0.052, "structure_from_learned_potential": {"lattice_angstrom": [[11.571, 0.0, 0.0], [0.0, 11.571, 0.0], [0.0, 0.0, 11.571]], "sites_fractional": [["O", 0.9535, 0.4107, 0.9895], ["Ge", 0.4664, 0.5654, 0.2886], ["Zr", 0.4541, 0.9168, 0.6479], ["O", 0.1668, 0.5936, 0.5438], ["Ge", 0.074, 0.7132, 0.857], ["Ge", 0.4678, 0.0205, 0.185], ["O", 0.8137, 0.0874, 0.7375], ["O", 0.935, 0.5054, 0.4428], ["O", 0.5803, 0.8272, 0.3387], ["O", 0.2522, 0.2338, 0.282], ["O", 0.6248, 0.4158, 0.6599], ["O", 0.2594, 0.0928, 0.4384], ["O", 0.7902, 0.1979, 0.2943], ["Zr", 0.9321, 0.3273, 0.3531], ["O", 0.5089, 0.3961, 0.8745], ["Zr", 0.9651, 0.1865, 0.6527], ["Ge", 0.4974, 0.6186, 0.5476], ["Zr", 0.994, 0.884, 0.0287], ["Ge", 0.8246, 0.7998, 0.2382], ["Ge", 0.0773, 0.3692, 0.0737], ["O", 0.3315, 0.9909, 0.2374], ["O", 0.3742, 0.4594, 0.2439], ["O", 0.9951, 0.2471, 0.8274], ["O", 0.8582, 0.9374, 0.3023], ["O", 0.2572, 0.8406, 0.5593], ["Ge", 0.4646, 0.6627, 0.805], ["Zr", 0.2432, 0.2632, 0.4738], ["O", 0.4461, 0.1428, 0.1011], ["O", 0.5123, 0.8963, 0.0988], ["Zr", 0.792, 0.3779, 0.0853], ["O", 0.8399, 0.9829, 0.0587], ["O", 0.3581, 0.292, 0.5872], ["O", 0.8676, 0.2054, 0.0667], ["O", 0.6449, 0.6177, 0.5077], ["O", 0.0702, 0.5653, 0.8412], ["Zr", 0.944, 0.9129, 0.471], ["O", 0.0216, 0.3716, 0.2104], ["Zr", 0.7558, 0.5399, 0.3843], ["Zr", 0.6672, 0.4435, 0.8288], ["O", 0.0978, 0.9575, 0.4008], ["O", 0.7862, 0.9607, 0.5338], ["O", 0.0196, 0.163, 0.2988], ["O", 0.7497, 0.3798, 0.4558], ["Zr", 0.1834, 0.0073, 0.5641], ["Zr", 0.3941, 0.2945, 0.2103], ["O", 0.1284, 0.7884, 0.9745], ["O", 0.6109, 0.6243, 0.8198], ["O", 0.991, 0.0391, 0.9172], ["O", 0.8044, 0.7311, 0.3772], ["Zr", 0.3218, 0.2089, 0.7417], ["O", 0.6931, 0.8321, 0.9086], ["O", 0.424, 0.5896, 0.6759], ["O", 0.4513, 0.157, 0.8447], ["O", 0.0429, 0.4122, 0.6546], ["O", 0.5185, 0.2593, 0.3285], ["Zr", 0.5692, 0.9332, 0.9118], ["O", 0.6025, 0.0517, 0.2524], ["Ge", 0.6407, 0.2009, 0.263], ["Zr", 0.8148, 0.1141, 0.9261], ["O", 0.3726, 0.6142, 0.9089], ["O", 0.0601, 0.9953, 0.1511], ["O", 0.6645, 0.1839, 0.5757], ["Zr", 0.6657, 0.8169, 0.4923], ["O", 0.7149, 0.2815, 0.9081], ["O", 0.5011, 0.7719, 0.5605], ["O", 0.5952, 0.9908, 0.7444], ["O", 0.1139, 0.3754, 0.434], ["O", 0.0127, 0.7725, 0.5356], ["O", 0.2605, 0.35, 0.8181], ["O", 0.193, 0.4574, 0.0441], ["Ge", 0.5649, 0.7836, 0.1974], ["Zr", 0.9003, 0.084, 0.1958], ["Zr", 0.9614, 0.4362, 0.8063], ["O", 0.7419, 0.7747, 0.6518], ["O", 0.4124, 0.5825, 0.4308], ["O", 0.9222, 0.2304, 0.5014], ["O", 0.4568, 0.8187, 0.8033], ["O", 0.204, 0.1074, 0.8294], ["O", 0.9405, 0.7696, 0.1507], ["O", 0.579, 0.9714, 0.5399], ["O", 0.8161, 0.4394, 0.25], ["O", 0.4556, 0.681, 0.1886], ["O", 0.1222, 0.2242, 0.0399], ["Zr", 0.5398, 0.2398, 0.9655], ["Ge", 0.09, 0.1551, 0.9088], ["Ge", 0.7219, 0.3236, 0.5937], ["Zr", 0.7718, 0.7155, 0.8019], ["O", 0.3372, 0.039, 0.6535], ["O", 0.7193, 0.4934, 0.9962], ["O", 0.8267, 0.5454, 0.7885], ["O", 0.0086, 0.0128, 0.6035], ["O", 0.4047, 0.3372, 0.0443], ["O", 0.6135, 0.5392, 0.2883], ["Ge", 0.6979, 0.0478, 0.6338], ["Ge", 0.1499, 0.7362, 0.5904], ["O", 0.8354, 0.3255, 0.6981], ["O", 0.7065, 0.7604, 0.1507], ["Ge", 0.0612, 0.4859, 0.5251], ["O", 0.1505, 0.1875, 0.6112], ["Zr", 0.3275, 0.4478, 0.9359], ["Zr", 0.174, 0.0643, 0.2765], ["O", 0.6385, 0.2811, 0.1305], ["O", 0.6451, 0.0772, 0.9651], ["O", 0.1508, 0.7658, 0.7383], ["O", 0.9301, 0.7733, 0.8691]]}, "structure_after_r2scan": {"lattice_angstrom": [[11.272, 0.149, -0.319], [0.149, 11.55, -0.002], [-0.319, -0.002, 11.705]], "sites_fractional": [["O", 0.9626, 0.3964, 0.9803], ["Ge", 0.4502, 0.5818, 0.2915], ["Zr", 0.4522, 0.9128, 0.6516], ["O", 0.1799, 0.6023, 0.523], ["Ge", 0.0983, 0.6964, 0.8744], ["Ge", 0.4601, 0.0388, 0.1706], ["O", 0.8155, 0.0833, 0.7366], ["O", 0.9347, 0.512, 0.432], ["O", 0.5772, 0.8425, 0.3396], ["O", 0.246, 0.2364, 0.2812], ["O", 0.6293, 0.4248, 0.6542], ["O", 0.264, 0.091, 0.4383], ["O", 0.7877, 0.2017, 0.291], ["Zr", 0.924, 0.3234, 0.3582], ["O", 0.5017, 0.3968, 0.8557], ["Zr", 0.9622, 0.1721, 0.6532], ["Ge", 0.501, 0.6178, 0.5525], ["Zr", 0.996, 0.874, 0.0353], ["Ge", 0.8181, 0.7987, 0.2377], ["Ge", 0.0755, 0.341, 0.0781], ["O", 0.3304, 0.9986, 0.2275], ["O", 0.3517, 0.4803, 0.246], ["O", 0.0078, 0.2377, 0.8208], ["O", 0.8529, 0.9364, 0.2994], ["O", 0.262, 0.8418, 0.5829], ["Ge", 0.462, 0.6624, 0.8063], ["Zr", 0.2479, 0.2618, 0.4712], ["O", 0.4298, 0.1638, 0.0907], ["O", 0.5057, 0.9085, 0.0934], ["Zr", 0.8066, 0.3776, 0.0895], ["O", 0.8392, 0.9787, 0.057], ["O", 0.3594, 0.2919, 0.594], ["O", 0.872, 0.1993, 0.0626], ["O", 0.6494, 0.6193, 0.5096], ["O", 0.1127, 0.5449, 0.8829], ["Zr", 0.9424, 0.905, 0.4698], ["O", 0.9915, 0.363, 0.1956], ["Zr", 0.7507, 0.5447, 0.3824], ["Zr", 0.6663, 0.441, 0.828], ["O", 0.0965, 0.9541, 0.4049], ["O", 0.7846, 0.9595, 0.5325], ["O", 0.017, 0.1631, 0.2991], ["O", 0.7506, 0.3812, 0.4548], ["Zr", 0.1844, 0.0086, 0.5617], ["Zr", 0.3646, 0.3212, 0.1906], ["O", 0.1434, 0.785, 0.9879], ["O", 0.614, 0.6246, 0.8201], ["O", 0.9917, 0.0268, 0.9182], ["O", 0.8059, 0.7345, 0.3783], ["Zr", 0.3157, 0.2081, 0.7414], ["O", 0.7084, 0.8325, 0.9078], ["O", 0.4207, 0.5958, 0.674], ["O", 0.4482, 0.1558, 0.8465], ["O", 0.0497, 0.4617, 0.6563], ["O", 0.5105, 0.2889, 0.3018], ["Zr", 0.5754, 0.9311, 0.914], ["O", 0.5968, 0.0691, 0.2438], ["Ge", 0.6339, 0.218, 0.2509], ["Zr", 0.8111, 0.111, 0.9232], ["O", 0.369, 0.6146, 0.9051], ["O", 0.0565, 0.9856, 0.1596], ["O", 0.664, 0.1876, 0.5759], ["Zr", 0.6645, 0.8178, 0.4939], ["O", 0.7129, 0.2759, 0.8942], ["O", 0.502, 0.7721, 0.5599], ["O", 0.5976, 0.9894, 0.7482], ["O", 0.1101, 0.3752, 0.4385], ["O", 0.0149, 0.7688, 0.5483], ["O", 0.241, 0.3419, 0.8258], ["O", 0.21, 0.4091, 0.0752], ["Ge", 0.549, 0.7962, 0.2013], ["Zr", 0.8937, 0.0799, 0.1948], ["Zr", 0.9799, 0.4289, 0.8035], ["O", 0.7471, 0.774, 0.6561], ["O", 0.4097, 0.5848, 0.4352], ["O", 0.9234, 0.2246, 0.5013], ["O", 0.4576, 0.8185, 0.8074], ["O", 0.2086, 0.091, 0.8263], ["O", 0.9332, 0.7638, 0.1519], ["O", 0.5734, 0.9723, 0.545], ["O", 0.8011, 0.4381, 0.254], ["O", 0.4292, 0.7043, 0.1996], ["O", 0.1256, 0.1966, 0.0452], ["Zr", 0.5377, 0.2495, 0.9612], ["Ge", 0.0967, 0.1362, 0.9081], ["Ge", 0.7239, 0.3269, 0.5907], ["Zr", 0.7801, 0.7096, 0.8037], ["O", 0.3416, 0.0447, 0.6526], ["O", 0.7276, 0.4894, 0.9925], ["O", 0.8387, 0.5361, 0.7946], ["O", 0.0111, 0.004, 0.6045], ["O", 0.4248, 0.3722, 0.04], ["O", 0.6014, 0.5585, 0.2845], ["Ge", 0.693, 0.0469, 0.6331], ["Ge", 0.1592, 0.7305, 0.6013], ["O", 0.8498, 0.3231, 0.6906], ["O", 0.6907, 0.7625, 0.1537], ["Ge", 0.067, 0.5, 0.5162], ["O", 0.1506, 0.1875, 0.608], ["Zr", 0.306, 0.4554, 0.932], ["Zr", 0.1741, 0.0652, 0.2784], ["O", 0.6506, 0.2815, 0.1153], ["O", 0.6433, 0.0788, 0.968], ["O", 0.1686, 0.7304, 0.7497], ["O", 0.9472, 0.752, 0.8735]]}, "run_times": ["r²SCAN and HSE06 on the channel's crystal in our DFT code (8 atoms): 9 s on 16 vCPUs (AMD EPYC).", "melt, quench and vibrations of the glass with PET-MAD, 6 runs (105 atoms): 1,960 to 2,184 s each on 4 vCPUs (AMD EPYC).", "r²SCAN relaxation of the glass in our DFT code, 6 runs (105 atoms): 187 to 581 s each on 16 vCPUs (AMD EPYC, Intel Xeon).", "levels of the glass in our DFT code, once with HSE06 and twice with dielectric-dependent PBE0, 6 runs (105 atoms): 316 to 490 s each on 16 vCPUs (AMD EPYC).", "melt and quench of the insulator on the channel with PET-MAD, 10 runs (234 atoms): 622 to 1,656 s each on 16 vCPUs (AMD EPYC, Intel Xeon).", "r²SCAN relaxation of the stack in our DFT code, 10 runs (234 atoms): 103 to 192 s each on 16 vCPUs (AMD EPYC)."]}